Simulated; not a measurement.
{"formula": "CaMg3(CO3)4", "space_group": "R32", "property": "pair of antisites", "of": {"defect": "Ca and Mg on each other's sites", "charge": 0}, "method": {"name": "r²SCAN supercell, relaxed in a fixed cell", "program": "dft", "known_error": "It wasn't checked against measurement; in our tests larger cells changed it by up to 0.52 eV, and may change it by more where the two atoms aren't neighbours or leave their sites."}, "notes": ["Two nearby atoms of unlike elements, from among Ca and Mg, were exchanged in a supercell of 120 atoms that repeats every 11.3 Å, and all atoms were relaxed in the fixed cell.", "Only the neutral defect was calculated, though in a crystal with a gap a charged one may cost less.", "The remaining notes are on the crystal's structure and ground state.", "The gap in r²SCAN is typically 20 to 30% too narrow, by our tests."], "structure": {"cell": {"a": 9.507, "c": 7.773}, "sites": [["Ca", "3a", 0, 0, 0], ["Mg", "9d", 0.5438, 0, 0], ["C", "3b", 0, 0, 0.5], ["C", "9e", 0.4553, 0, 0.5], ["O", "9e", 0.5909, 0, 0.5], ["O", "9e", 0.8649, 0, 0.5], ["O", "18f", 0.0106, 0.2088, 0.1826]], "relaxed_in": "r²SCAN", "starting_structure": "a measured one from the Crystallography Open Database"}, "values": {"energy_to_exchange_two_nearby_atoms_eV": 1.25}, "ground_state": {"method": "r²SCAN", "program": "dft", "energy_above_hull_meV_per_atom": 5, "magnetic_order": "none"}, "notes_on_the_results": {"notes": ["The cheapest pair is Ca–Mg (3.80 Å), whose exchange takes 1.25 eV.", "The mean distance to the atoms that were nearest to each site goes from 2.40 to 2.22 Å with Mg on Ca's site (6 O, which end at 2.09 to 2.30 Å) and from 2.08 to 2.29 Å with Ca on Mg's site (6 O). The only distance that shortens by 0.4 Å or more, to under 3.6 Å, is O–O, from 3.35 to 2.93 Å.", "The crystal's gap in r²SCAN is 5.69 eV, and the swap leaves no level deep in it, and no free electrons or holes.", "A learned potential (PET-OMat) gave DFT its first guesses, and found no other low minimum by pushing the atoms around this pair, leaving aside any in which it goes back. Also relaxed: Ca–Mg (4.34 Å), 0.16 eV higher."]}, "run_times": {"this_property": ["The learned potential PET-OMat, relaxations of a supercell with an antisite pair (120 atoms, 2 defect positions): 3.8 min on 16 vCPUs (AMD EPYC).", "r²SCAN relaxation in a fixed cell, 3 runs (120 atoms, 8 k-points): from 41 s to 45 s (both of those: 5 steps) on 16 vCPUs (AMD EPYC), summing to 2.1 min.", "r²SCAN single point, 5 runs (120 atoms): from 50 s (8 k-points, spin-polarised) to 70 s (3×3×3 k-mesh) on 16 vCPUs (AMD EPYC), summing to 5.0 min.", "r²SCAN single point, 2 runs (20 atoms): 16 s (48 k-points) and 33 s (162 k-points) on 4 vCPUs (AMD EPYC).", "Together these used 3.0 vCPU-hours.", "Its runs, timed or not, include those on the perfect crystal."]}}